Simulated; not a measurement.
{"formula": "ErRh2Si2", "space_group": "I4/mmm", "property": "Bader charges", "method": {"name": "r²SCAN, with Bader's analysis of the density", "program": "our DFT code", "known_error": "In our tests on ten compounds of lanthanides with 4f in the core, our DFT code's charge on the lanthanide was 0.03 to 0.08 e higher than VASP's, and no other element's differed by more."}, "notes": ["A Bader charge is not an oxidation state: in a salt it's usually smaller, and in an alloy it also counts how the atoms share the space.", "Our own script averages the atoms' charges, and gives any maximum of the density on a bond between two like atoms of a non-metal or metalloid to those atoms.", "Electrons between the atoms, as in an electride, count as an atom's unless the density has a maximum there.", "The remaining notes are on the crystal's structure and ground state.", "Er is calculated as trivalent, with its 4f electrons held in the core, so their moment and levels are left out. Its PAW file is pslibrary's, regenerated with an added f projector that was set by agreement with VASP."], "values": {"mean_charges_e": {"Er": 1.7, "Rh": -1.09, "Si": 0.24}, "mean_basin_volumes_Å3": {"Er": 15.0, "Rh": 18.6, "Si": 13.8}}, "structure": {"cell": {"a": 4.022, "c": 9.894}, "sites": [["Er", "2a", 0, 0, 0], ["Rh", "4d", 0, 0.5, 0.25], ["Si", "4e", 0, 0, 0.3785]], "relaxed_in": "r²SCAN", "starting_structure": "a calculated one from the Materials Project"}, "ground_state": {"method": "r²SCAN", "program": "our DFT code", "energy_above_hull_meV_per_atom": 0, "magnetic_order_without_4f_moments": "none"}, "repeats": [{"of": "Bader's analysis", "report": ["The program critic2 divided VASP's r²SCAN density of our DFT code's structure among the atoms by Bader's method.", "Bader charges, in e, as each element's mean: Er +1.64, Rh −1.14 and Si +0.32.", "The f projector that our DFT code uses for Er was set by agreement with VASP, so the two codes aren't wholly independent here."]}], "run_times": {"this_property": ["Our DFT code, r²SCAN single point with Bader charges (5 atoms, 1,125 k-points): 14 s on 4 vCPUs (AMD EPYC)."]}}